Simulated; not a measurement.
{"formula": "Sr3Sc2TeO9", "space_group": "P-3m1", "property": "Seebeck coefficient against doping and temperature", "of": {"carriers": "holes"}, "method": {"name": "Boltzmann equation at a constant relaxation time, on HSE06's bands with spin–orbit coupling, as our own script fitted them to its levels and r²SCAN's", "program": "The DFT code and BoltzTraP2 26.3.1", "known_error": "In our only tests with gaps over 1 eV in r²SCAN, on three oxides and TiCoSb, whose gaps reach 2.2 eV, it fell short of all 14 measured coefficients, typically by a third."}, "notes": ["BoltzTraP2 interpolated the bands from 56 k-points that symmetry leaves distinct, and misses further points near the edges by about 2 meV.", "Each mass is that of one parabolic band with as many holes and the same conductivity or Seebeck coefficient.", "The values without an axis are for grains of all orientations side by side.", "While one sign of carrier conducts, the coefficient depends on how the relaxation time changes with energy, and not on its length. The second set of values has scattering in proportion to the density of states, which in doped crystals missed measurements by more, nearly always falling short, and sometimes had the wrong sign.", "Doping only moves the Fermi level in the static crystal's bands, which is crude at 10²¹ per cm³. Phonon drag and polarons are left out, and whether the crystal can be so doped or so heated isn't calculated.", "The remaining notes are on the crystal's structure and ground state.", "The gap in r²SCAN is typically 20 to 30% too narrow, by our tests."], "caution": "Some of these results are doubtful; see the notes after them.", "structure": {"cell": {"a": 5.71, "c": 7.01}, "sites": [["Sr", "1a", 0, 0, 0], ["Sr", "2d", "1/3", "2/3", 0.3109], ["Sc", "2d", "1/3", "2/3", 0.8385], ["Te", "1b", 0, 0, 0.5], ["O", "3e", 0.5, 0, 0], ["O", "6i", 0.1582, 0.8418, 0.6572]], "relaxed_in": "r²SCAN", "starting_structure": "a guess, made by putting other elements into another crystal's structure, and relaxing or resizing it with learned potentials"}, "values": {"net_doping_per_cm3": [1e+18, 1e+19, 1e+20, 1e+21], "seebeck_coefficient_microvolt_per_K": {"300 K": [583, 387, 211, 114], "600 K": [733, 536, 343, 176], "900 K": [797, 599, 402, 214]}, "seebeck_coefficient_with_scattering_by_density_of_states_microvolt_per_K": {"300 K": [492, 296, 117, 33], "600 K": [617, 419, 229, 93], "900 K": [701, 503, 309, 146]}, "seebeck_coefficient_by_axis_microvolt_per_K": {"a": {"300 K": [579, 383, 205, 105], "600 K": [724, 527, 334, 171], "900 K": [792, 594, 398, 213]}, "c": {"300 K": [628, 434, 274, 159], "600 K": [790, 592, 396, 201], "900 K": [819, 620, 422, 220]}}, "conductivity_over_relaxation_time_1e18_per_ohm_m_s": {"300 K": [0.019, 0.19, 1.8, 15], "600 K": [0.015, 0.15, 1.5, 14], "900 K": [0.013, 0.13, 1.3, 13]}, "conductivity_over_relaxation_time_by_axis_1e18_per_ohm_m_s": {"a": {"300 K": [0.027, 0.26, 2.5, 18], "600 K": [0.02, 0.2, 1.9, 17], "900 K": [0.017, 0.17, 1.7, 16]}, "c": {"300 K": [0.0046, 0.046, 0.46, 7.0], "600 K": [0.0062, 0.063, 0.64, 7.3], "900 K": [0.0065, 0.065, 0.66, 6.7]}}, "fermi_level_below_the_valence_band_top_eV": {"300 K": [-0.11, -0.05, 0.02, 0.13], "600 K": [-0.29, -0.17, -0.05, 0.1], "900 K": [-0.5, -0.32, -0.14, 0.06]}, "conductivity_mass_in_electron_masses": {"300 K": [1.5, 1.5, 1.6, 1.9], "600 K": [1.8, 1.8, 1.9, 2.0], "900 K": [2.1, 2.1, 2.1, 2.2]}, "seebeck_mass_in_electron_masses": {"300 K": [2.0, 2.0, 2.3, 4.2], "600 K": [3.2, 3.2, 3.3, 3.9], "900 K": [3.5, 3.5, 3.5, 3.6]}, "highest_power_factor_over_relaxation_time_1e10_W_per_m_K2_s": {"300 K": 19, "600 K": 43, "900 K": 58}, "doping_at_that_power_factor_per_cm3": {"300 K": 1e+21, "600 K": 1e+21, "900 K": 1e+21}, "seebeck_coefficient_at_that_power_factor_microvolt_per_K": {"300 K": 114, "600 K": 176, "900 K": 214}, "gap_of_these_bands_eV": 5.09}, "ground_state": {"method": "r²SCAN", "program": "dft", "energy_above_hull_meV_per_atom": 0, "magnetic_order": "none"}, "notes_on_the_results": {"notes": ["The bands are r²SCAN's, corrected by a fit to HSE06's own levels at 37 k-points. Near the edges the fit misses a point that is left out of it by about 2 meV, on average.", "The bands have a gap of 5.09 eV, against a gap of 4.13 eV in r²SCAN with spin–orbit coupling.", "Within 0.3 eV of their top, the valence bands have maxima at A (one valley), at A (one valley, 0.12 eV lower) and at A (one valley, 0.14 eV lower). Valleys with a barrier of under 15 meV between them count as one.", "The highest power factor is sought among the dopings of 10¹⁷ to 10²¹ per cm³ that give the coefficient the carriers' own sign, and leave the Fermi level within 0.5 eV of the gap. At 300, 600 and 900 K it is still rising at one of those limits."]}, "run_times": {"this_property": ["r²SCAN+SOC single point with band energies, 3 runs (15 atoms, 4×4×4 k-mesh): from 20 s (bands at 31 k-points) to 25 s (bands at 74 k-points) on 16 vCPUs, summing to 66 s.", "Gaussian-process model of a hybrid's correction to the bands, 3 runs: 1 s each on 4 vCPUs (AMD EPYC), summing to 3 s.", "HSE06+SOC single point with band energies, 2 runs (15 atoms, 18 k-points, light settings): 79 s (bands at 13 k-points) and 1.7 min (bands at 18 k-points) on 16 vCPUs (AMD EPYC).", "BoltzTraP2, band interpolation and Boltzmann transport (15 atoms, 11 bands, 56 irreducible k-points): 5 s on 4 vCPUs (AMD EPYC).", "BoltzTraP2, band interpolation and search for valleys (15 atoms, 11 bands, 56 irreducible k-points): 2 s on 4 vCPUs (AMD EPYC).", "Together these used 66 vCPU-minutes."]}}